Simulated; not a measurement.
{"formula": "Na3Ce2NpS6", "space_group": "C2/m", "property": "magnetic ground state among collinear orders", "method": {"name": "r²SCAN", "program": "dft", "known_error": "On compounds of Ce, Yb and the actinides in our tests, it told rightly whether a magnet has a net moment or is an antiferromagnet in 29 of 41, and gave moments to 30 of 43 that have no magnetic order."}, "notes": ["The moments are spins alone, and a site's is that within a sphere whose radius is about 0.4 of its atom's shortest bond.", "The values with spin–orbit coupling rest on a further run, with no atom moved and the spins started along c. All the others leave it out. A small change in Ce's spin doesn't show that the coupling matters little.", "r²SCAN leaves the 4f electron of trivalent Ce at the Fermi level, which can make an insulator a metal. A partly filled 4f shell has several states in r²SCAN, and a calculation can end in one that is up to 0.1 eV per atom above the lowest.", "A partly filled 5f shell has several states in r²SCAN, and a calculation can end in one that is up to 0.1 eV per atom above the lowest, with another gap and another ranking of the magnetic orders.", "The moments on neptunium are the spins alone, without the orbital moment, which opposes the spin and is usually as large or larger. The real moments on neptunium, and their order, may be quite different, or they may vanish.", "r²SCAN puts the filled 5f levels of neptunium too high and the empty ones too low, so the real gap may be much wider than r²SCAN's.", "The moment on Ce is the spin alone, without the orbital moment, which opposes the spin and is usually larger."], "caution": "Some of these results are doubtful; see the notes after them.", "structure": {"cell": {"a": 7.186, "b": 12.447, "c": 7.03, "beta": 109.92}, "sites": [["Na", "2a", 0, 0, 0], ["Na", "4g", 0, 0.3334, 0], ["Ce", "4h", 0, 0.1667, 0.5], ["Np", "2d", 0, 0.5, 0.5], ["S", "4i", 0.2482, 0, 0.7334], ["S", "8j", 0.2429, 0.3352, 0.7344]], "relaxed_in": "r²SCAN", "starting_structure": "a calculated one from the Alexandria database"}, "values": {"magnetic_order": "ferromagnetic", "kind_of_order_is_decided_in_this_method": false, "net_moment_μB_per_formula_unit": 6.0, "magnetisation_T": 0.24, "site_moments_μB": {"Ce": 1.02, "Np": 3.62}, "with_spin_orbit": {"sizes_of_spin_moments_μB": {"Ce": 1.01, "Np": 3.47}, "net_spin_moment_μB_per_formula_unit": 5.86}, "without_it_on_the_same_k_points": {"sizes_of_spin_moments_μB": {"Ce": 1.02, "Np": 3.62}, "net_spin_moment_μB_per_formula_unit": 6.0}, "list_of_orders": [{"order": "spins opposed in all of the Np–Np pairs at 7.03 Å, 2/3 at 7.19 Å and 1/3 of the Ce–Np pairs at 4.15 Å", "energy_meV_per_magnetic_atom": -64}, {"order": "spins opposed in all of the Np–Np pairs at 7.03 Å, 2/3 at 7.19 Å and 2/3 of the Ce–Np pairs at 4.15 Å", "energy_meV_per_magnetic_atom": -62}, {"order": "spins opposed in all of the Np–Np pairs at 7.03 Å, none at 7.19 Å and all of the Ce–Np pairs at 4.15 Å", "energy_meV_per_magnetic_atom": -54}, {"order": "parallel spins", "energy_meV_per_magnetic_atom": 0}, {"order": "Ce opposed to Np (spins opposed in none of the Np–Np pairs at 7.03 Å, none at 7.19 Å and all of the Ce–Np pairs at 4.15 Å)", "energy_meV_per_magnetic_atom": 2.7}, {"order": "Ce opposed to Np (spins opposed in none of the Np–Np pairs at 7.03 Å, none at 7.19 Å and all of the Ce–Np pairs at 4.15 Å) (1.9 μB on Np)", "energy_meV_per_magnetic_atom": 345}]}, "ground_state": {"method": "r²SCAN", "program": "dft", "energy_above_hull_meV_per_atom": 0}, "notes_on_the_results": {"notes": ["By their coarse meshes of k-points, the list's energies can be several meV off.", "The magnetic order is undecided, since the states that were compared may fill their orbitals differently. The values are for the one that ends lowest.", "This is the lowest state found from 13 collinear starts. The list's distances and energies, per Ce or Np atom, are from rougher runs with fewer k-points, on the structure relaxed from parallel spins. With the full k-points, and relaxed only where that promised a gain, the best other state lies 3.1 meV per Ce or Np atom higher. The list leaves out further states, from −3.3 up.", "The rougher runs and the final ones disagree by far more than their k-points explain, so they probably reached different fillings of the orbitals. So the differences from parallel spins in the list aren't couplings of the spins, and the order is in doubt."]}}